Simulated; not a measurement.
{"formula": "Ta4CrMn3", "space_group": "P4/mmm", "property": "orbital make-up of the electronic states", "method": {"name": "r²SCAN, with Löwdin's projections of the states", "program": "our DFT code", "known_error": "In our tests on 61 crystals, our DFT code and VASP agreed within 0.05 eV on a centre and 1 point on a share nine times in ten, but another choice of orbitals often changes a share by 10 to 60% of itself, and typically moves a centre by 0.1 eV, or by 0.3 for an early metal's d and 0.7 for a metal's p."}, "notes": ["Our DFT code projects the states on free atoms' orbitals, made orthogonal by Löwdin's method, and our own script averages over energy, so counts and shares are approximate.", "A shell's centre is the mean energy of the middle 80% of its filled states, over all its element's atoms, and its marks are the means around their 10% and 90% points. Its count includes its share of the bonds, so a formally empty shell has one too.", "Energies are from the Fermi level, and states are counted down to −12 eV, or −17 for Ta 5d and Cr 3d. A shell may have gaps between its marks, so its centre is a mean and needn't be a level. Weight in a distant band can pull a mark far out, and the centre too.", "Densities of states are of both spins, and are converged to about 5%, except beside narrow peaks and in dips. Those at the Fermi level are averaged over about 0.1 eV, so beside a steep edge they take in its tail.", "The rest of the states lies in shells that aren't named, such as most elements' outer s, or in no orbital, as between the atoms. Most metals' empty p shells aren't projected on, so their neighbours' counts and shares take in part of that weight.", "These states are calculated without spin–orbit coupling, which would split Ta 5d.", "The remaining notes are on the crystal's structure and ground state.", "r²SCAN puts the magnetic metals Cr, Fe and Co too low in energy beside many of their compounds, so one that has been made can seem unstable, most of all where that element is among its competing phases.", "r²SCAN can give a metal moments that are too large, or that the real one lacks, and can choose the wrong order."], "structure": {"cell": {"a": 3.054, "c": 12.26}, "sites": [["Ta", "2g", 0, 0, 0.1277], ["Ta", "2g", 0, 0, 0.376], ["Cr", "1c", 0.5, 0.5, 0], ["Mn", "1d", 0.5, 0.5, 0.5], ["Mn", "2h", 0.5, 0.5, 0.2525]], "relaxed_in": "r²SCAN", "starting_structure": "a calculated one from the Alexandria database"}, "values": {"filled_shells": {"Ta 5d": {"electrons_per_atom": 4.0, "centre_eV": -2.65, "lower_mark_eV": -4.5, "upper_mark_eV": -1.0}, "Cr 3d": {"electrons_per_atom": 5.2, "centre_eV": -1.69, "lower_mark_eV": -3.6, "upper_mark_eV": -0.5}, "Mn 3d": {"electrons_per_atom": 6.0, "centre_eV": -1.84, "lower_mark_eV": -3.7, "upper_mark_eV": -0.7}}, "states_at_the_fermi_level_per_eV_per_atom": 0.32, "mean_states_per_eV_per_atom_in_ranges_from_the_fermi_level": {"−1.5 to 0 eV": 1.24, "−0.3 to 0 eV": 0.35, "0 to 0.3 eV": 0.33, "0 to 1.5 eV": 0.79}, "shares_at_the_fermi_level_percent": {"Mn 3d": 31, "Cr 3d": 25, "Ta 5d": 23, "the rest": 22}, "states_at_the_fermi_level_per_eV_per_atom_of_its_element": {"Ta 5d": 0.14, "Cr 3d": 0.63, "Mn 3d": 0.26}}, "ground_state": {"method": "r²SCAN", "program": "our DFT code", "energy_above_hull_meV_per_atom": 20, "magnetic_order": "ferromagnetic"}, "notes_on_the_results": {"notes": ["Within 1.5 eV of the Fermi level the density of states, per eV and atom and averaged over about 0.1 eV, is highest (2.21) at −1.20 eV. It stays above half of that from −2.53 to −0.78 eV, which reaches beyond those 1.5 eV. Within 1.5 eV of the Fermi level it is lowest (0.28) at +0.65 eV."]}, "run_times": {"this_property": ["Our DFT code, r²SCAN single point with density of states (8 atoms, 432 k-points, 2,646-point k-mesh for the density of states, spin-polarised): 48 s on 16 vCPUs (AMD EPYC)."]}}